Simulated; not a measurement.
{"formula": "BaRhBi", "space_group": "C2/m", "property": "Bader charges", "method": {"name": "r²SCAN+rVV10, with Bader's analysis of the density", "program": "our DFT code", "known_error": "In our tests on over 100 crystals, our DFT code's and VASP's mean charges of an element differed by 0.01 e in the median, and by about 0.3 e at most, in perchlorates, where our DFT code's match a calculation with all the electrons."}, "notes": ["A Bader charge is not an oxidation state: in a salt it's usually smaller, and in an alloy it also counts how the atoms share the space.", "Our own script averages the atoms' charges, and gives any maximum of the density on a bond between two like atoms of a non-metal or metalloid to those atoms.", "Electrons between the atoms, as in an electride, count as an atom's unless the density has a maximum there.", "The values leave out spin–orbit coupling."], "structure": {"cell": {"a": 12.923, "b": 4.69, "c": 6.04, "beta": 104.69}, "sites": [["Ba", "4i", 0.1215, 0, 0.3028], ["Rh", "4i", 0.2089, 0, 0.8688], ["Bi", "4i", 0.3938, 0, 0.2062]], "relaxed_in": "r²SCAN+rVV10", "starting_structure": "a calculated one from the Alexandria database"}, "values": {"mean_charges_e": {"Ba": 1.24, "Rh": -0.77, "Bi": -0.48}, "mean_basin_volumes_Å3": {"Ba": 28.5, "Rh": 24.2, "Bi": 35.9}}, "ground_state": {"method": "r²SCAN+rVV10", "program": "our DFT code", "energy_above_hull_meV_per_atom": 52, "magnetic_order": "none"}, "run_times": {"this_property": ["Our DFT code, r²SCAN+rVV10 single point with Bader charges (6 atoms, 512 k-points): 13 s on 16 vCPUs (AMD EPYC)."]}}